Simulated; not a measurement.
{"formula": "TaW2Mo", "space_group": "Pmmm", "property": "Bader charges", "method": {"name": "r²SCAN, with Bader's analysis of the density", "program": "our DFT code", "known_error": "In our tests on over 100 crystals, our DFT code's and VASP's mean charges of an element differed by 0.01 e in the median, and by about 0.3 e at most, in perchlorates, where our DFT code's match a calculation with all the electrons."}, "notes": ["Sites are numbered by element in the order of the structure's list, and are given only where an element's atoms differ by 0.05 e or more.", "A Bader charge is not an oxidation state: in a salt it's usually smaller, and in an alloy it also counts how the atoms share the space.", "Our own script averages the atoms' charges, and gives any maximum of the density on a bond between two like atoms of a non-metal or metalloid to those atoms.", "Electrons between the atoms, as in an electride, count as an atom's unless the density has a maximum there.", "The values leave out spin–orbit coupling."], "values": {"mean_charges_e": {"Ta": 0.75, "W": -0.29, "Mo": -0.16}, "charges_of_unlike_sites_e": {"W1": -0.42, "W2": -0.16}, "mean_basin_volumes_Å3": {"Ta": 14.3, "W": 17.3, "Mo": 16.0}}, "structure": {"cell": {"a": 3.192, "b": 4.497, "c": 4.529}, "sites": [["Ta", "1a", 0, 0, 0], ["W", "1d", 0.5, 0, 0.5], ["W", "1g", 0, 0.5, 0.5], ["Mo", "1f", 0.5, 0.5, 0]], "relaxed_in": "r²SCAN", "starting_structure": "a calculated one from the Alexandria database"}, "ground_state": {"method": "r²SCAN", "program": "our DFT code", "energy_above_hull_meV_per_atom": 13, "magnetic_order": "none"}, "notes_on_the_results": {"notes": ["The remaining notes are on the crystal's structure and ground state.", "Another structure of this formula, one from Alexandria in space group Immm, lies 7 meV per atom below the crystal."]}, "run_times": {"this_property": ["Our DFT code, r²SCAN single point with Bader charges (4 atoms, 3,300 k-points): 84 s on 4 vCPUs (Intel Xeon)."]}}